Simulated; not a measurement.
{"formula": "Mg(OH)F", "space_group": "Pnma", "property": "elastic stiffness", "method": {"name": "r²SCAN, from the stresses under strains of about 1% with the atoms relaxed, at 0 K", "program": "dft", "known_error": "In our tests of r²SCAN on semiconductors and insulators without moments, the bulk modulus was typically 6% from the measured one (167 crystals), and the shear modulus 4%, mostly too high (57)."}, "notes": ["The constants are the independent ones, in Voigt's notation, with x along a and y in the plane of a and b.", "The first three moduli are a polycrystal's, as Hill's means of Reuss's and Voigt's bounds, and they give the sound speeds and the Debye temperature. The hydrostatic bulk modulus is a single crystal's, in the limit of zero pressure. The minimum conductivity is Cahill's estimate of what vibrations alone would carry in the same solid fully disordered, at high temperature, and isn't the crystal's.", "An elastically stable crystal can still have unstable vibrations.", "The remaining notes are on the crystal's structure and ground state.", "The gap in r²SCAN is typically 20 to 30% too narrow, by our tests."], "structure": {"cell": {"a": 10.104, "b": 3.083, "c": 4.614}, "sites": [["Mg", "4c", 0.1321, 0.25, 0.0072], ["O", "4c", 0.4528, 0.25, 0.2823], ["H", "4c", 0.4349, 0.25, 0.0777], ["F", "4c", 0.2923, 0.25, 0.7474]], "relaxed_in": "r²SCAN", "starting_structure": "a measured one from the Crystallography Open Database"}, "values": {"bulk_modulus_GPa": 75.4, "shear_modulus_GPa": 49.6, "young_modulus_GPa": 122, "poisson_ratio": 0.23, "elastically_stable": true, "elastic_constants_GPa": {"C11": 165, "C12": 50.3, "C13": 43.9, "C22": 184, "C23": 30.0, "C33": 105, "C44": 37.2, "C55": 48.6, "C66": 58.7}, "density_g_per_cm3": 2.79, "hydrostatic_bulk_modulus_GPa": 72.7, "bulk_modulus_bounds_GPa": [72.7, 78.1], "shear_modulus_bounds_GPa": [48.2, 50.9], "universal_anisotropy_index": 0.35, "bulk_over_shear_modulus": 1.52, "young_moduli_along_x_y_z_GPa": [139, 166, 91.5], "linear_compressibilities_along_x_y_z_per_TPa": [3.09, 3.4, 7.28], "longitudinal_sound_speed_km_per_s": 7.12, "transverse_sound_speed_km_per_s": 4.22, "mean_sound_speed_km_per_s": 4.67, "debye_temperature_K": 669, "minimum_lattice_thermal_conductivity_W_per_m_K": 2.0}, "measured": ["Measured on MgOHF (phase not stated): density 2.743 g/cm³ (X-ray density, X-ray cell volume)."], "ground_state": {"method": "r²SCAN", "program": "dft", "energy_above_hull_meV_per_atom": 0, "magnetic_order": "none"}, "run_times": {"this_property": ["r²SCAN relaxation in a fixed cell for the elastic constants, 3 runs (16 atoms, 140 k-points): from 11 s to 21 s (both of those: 5 steps) on 4 vCPUs, summing to 49 s.", "r²SCAN relaxation in a fixed cell for the elastic constants, 4 runs (16 atoms, 140 k-points): from 6 s (5 steps) to 13 s (3 steps) on 16 vCPUs, summing to 40 s.", "Together these used 14 vCPU-minutes."]}}